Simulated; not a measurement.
{"formula": "TlMn3(CO3)4", "space_group": "R32", "property": "electric field gradients and quadrupole couplings", "method": {"name": "r²SCAN+U (U = 1.7 eV on Mn)", "program": "dft", "known_error": "In our tests on 74 crystals, none a known magnet or with a U, 83 quadrupole couplings lay typically 10% from the measured ones, but small ones can be far off, and in four salts with nearly degenerate d orbitals Fe's Mössbauer splittings were mostly 1.6 to 3 times too large."}, "notes": ["The gradients are for atoms at rest. Vzz is the tensor's principal value of largest size. A coupling is the size of eQVzz/h, for the isotope's tabulated quadrupole moment Q (Stone, IAEA, INDC(NDS)-0833, 2021). A site's number counts its element's sites in the structure's order.", "Spin–orbit coupling is left out, which can move the gradients at and beside Tl. In our tests it moved some heavy elements' by next to nothing, and Bi's in Bi₂Se₃ by over half.", "We haven't compared a gradient at Tl with measurement, so the known error doesn't cover it.", "The gradients are those of the magnetic state, whose order, uneven filling of the orbitals or slight distortion can give a site a gradient or an asymmetry that the structure's symmetry forbids. Where it makes a site's atoms differ, the largest is given. An NQR line leaves out the hyperfine field of that order, which would split it.", "The remaining notes are on the crystal's structure and ground state.", "r²SCAN+U can choose the wrong magnetic order, or give one to a crystal that really has none."], "caution": "Some of these results are doubtful; see the notes after them.", "structure": {"cell": {"a": 9.811, "c": 8.17}, "sites": [["Tl", "3a", 0, 0, 0], ["Mn", "9d", 0.539, 0, 0], ["C", "3b", 0, 0, 0.5], ["C", "9e", 0.4594, 0, 0.5], ["O", "9e", 0.5906, 0, 0.5], ["O", "9e", 0.8687, 0, 0.5], ["O", "18f", 0.0039, 0.2076, 0.1862]], "relaxed_in": "r²SCAN+U (U = 1.7 eV on Mn)", "starting_structure": "a calculated one from the Alexandria database"}, "values": {"sites": {"Tl": {"Vzz_1e21_V_per_m2": -6.96, "asymmetry": 0.0}, "Mn": {"Vzz_1e21_V_per_m2": -0.69, "asymmetry": 0.49, "Vzz_axis": "at 46° to its shortest bond (to O)", "isotope": "55Mn", "quadrupole_coupling_size_MHz": 5.51, "highest_NQR_line_MHz": 1.58}, "C1": {"Vzz_1e21_V_per_m2": 2.91, "asymmetry": 0.0}, "C2": {"Vzz_1e21_V_per_m2": 2.77, "asymmetry": 0.02}, "O1": {"Vzz_1e21_V_per_m2": 12.4, "asymmetry": 0.91, "isotope": "17O", "quadrupole_coupling_size_MHz": 7.65, "highest_NQR_line_MHz": 2.06}, "O2": {"Vzz_1e21_V_per_m2": -12.7, "asymmetry": 0.99, "isotope": "17O", "quadrupole_coupling_size_MHz": 7.87, "highest_NQR_line_MHz": 2.08}, "O3": {"Vzz_1e21_V_per_m2": -11.8, "asymmetry": 0.99, "isotope": "17O", "quadrupole_coupling_size_MHz": 7.29, "highest_NQR_line_MHz": 1.93}}}, "ground_state": {"method": "r²SCAN+U", "program": "dft", "energy_above_hull_meV_per_atom": 36, "magnetic_order": "ferromagnetic"}, "notes_on_the_results": {"notes": ["By Löwdin's projections, Mn's d orbitals hold 5.17 electrons, and dxy + dx²−y² − (dxz + dyz)/2 − dz² is 0.00, with z along the axis of Vzz. These counts move charge from anions to cations, so they compare only between sites with like neighbours, and to about 0.03 electron. A positive imbalance makes Vzz more positive, but uneven p orbitals, which aren't counted, often outweigh it.", "At Tl, C1, C2, O1, O2 and O3, a coarser mesh of k-points may change the gradient by up to a quarter, or by 0.04 × 10²¹ V/m² where it is small.", "Where the asymmetry is near 1, Vzz's sign and axis say little.", "The remaining notes are on the crystal's structure and ground state.", "The gap depends on the magnetic order: on the k-points of the final runs in r²SCAN+U, an order with opposed spins at +5.0 meV per Mn has a gap of about 0.4 eV, where the given order has none.", "The electrons with a U may settle in several states, and this is the lowest that a search found in this cell.", "The crystal comes out as a metal with its U, which suits insulators: a U favours moments, and an order of charges or orbitals that would open a gap can be missed."]}, "run_times": {"this_property": ["r²SCAN+U single point with electric field gradients, 2 runs (20 atoms, spin-polarised): 79 s (448 k-points) and 2.2 min (10×10×10 k-mesh) on 16 vCPUs (Intel Xeon).", "r²SCAN+U single point (20 atoms, 8×8×8 k-mesh, spin-polarised): 86 s on 16 vCPUs (Intel Xeon).", "Together these used 80 vCPU-minutes."]}}